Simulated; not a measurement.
{"material": "amorphous Hf₆₁La₂₉Al₁₀ oxide", "family": "amorphous high-κ oxides", "design": {"base": "Hf", "second": "Al", "second_percent": 10, "third": "La", "third_percent": 29, "fourth": null, "fourth_percent": 0, "nitrogen": 0}, "nominal_atomic_percent": {"Al": 3.57, "Hf": 21.75, "La": 10.34, "O": 64.35}, "method": "One cell of this glass, which learned potentials quenched from the melt and DFT then relaxed. One cell's values scatter about the glass's. Springs kept the hot anions from pairing. So fast a quench leaves more disorder than a real glass has, and the composition may really crystallise or unmix. VASP then calculated the cells in r²SCAN+rVV10 at one k-point, without spin. A cell counts as relaxed if no force is over 0.15 eV/Å. A learned potential proposes how the ions follow a strain or a field, and directions in which it slides are pinned. That can leave one cell's modulus a fifth too high. The moduli are Voigt's averages, an upper bound. Neighbours are counted within 1.32 times the cation's usual distance to its three nearest anions, and their means are over the cations. The mean bond length averages each kind of bond's median. The formation energy is from the elements' crystals and molecules, whose runs had their own cutoff and k-meshes, with no correction. The electrons' responses are plain r²SCAN's. The spectrum is of independent electrons on a finer mesh, with the empty bands raised by HSE06's shift. Tauc's line is fitted where α is 30,000 to 200,000 per cm, and no gap is given where it ends well below the cells' lowest transitions. The index is at 633 nm, from ε∞ in a finite field, with that spectrum's dispersion.", "check_against_measurements": {"summary": "Against measurements on dense films and bulk glasses of oxides and oxynitrides, this method's mean error, and its root-mean-square error in a change, were: density 1% low and 5% (45 cases); Young's modulus 18% low and 21% (29 cases); index 1% high and 3% (34 cases); dielectric constant κ 3% low and 37% (76 cases); Tauc gap 13% low and 23% (31 cases, and 1 with no value). Over amorphous materials of all sorts, they were 1% high and 2% for 50 bond lengths, and 1% high and 13% for 53 coordination numbers. No formation energy or thermal conductivity was compared.", "properties": {"density": {"bar": "met", "least_change_taken_as_resolved": "12%"}, "Young's modulus": {"bar": "missed, with an error in a change of 21% (23% among films), against a bar of 11% and 64% for predicting no change", "least_change_taken_as_resolved": "26%"}, "refractive index": {"bar": "missed, with an error in a change of 4.1% among films, against a bar of 3.5% and 19% for predicting no change", "least_change_taken_as_resolved": "7%"}, "dielectric constant κ": {"bar": "missed, with an error in a change of 37% (45% among films), against a bar of 15% and 90% for predicting no change", "least_change_taken_as_resolved": "57%"}, "Tauc gap": {"bar": "missed, with an error in a change of 23%, against a bar of 9% and 39% for predicting no change", "least_change_taken_as_resolved": "26%"}, "mean bond length": {"bar": "missed, with an error in a change of 2.7% among films, against a bar of 2% and 22% for predicting no change", "least_change_taken_as_resolved": "4%"}, "mean coordination number": {"bar": "missed, with an error in a change of 13% (15% among films), against a bar of 10% and 69% for predicting no change", "least_change_taken_as_resolved": "17%"}}}, "atoms_in_the_cell": {"Al": 4, "Hf": 21, "La": 10, "O": 63}, "density_g_per_cm3": 7.795, "youngs_modulus_gpa": 111.523, "mean_coordination": 6.257, "mean_bond_length_angstrom": 2.198, "formation_energy_ev_per_atom": -3.68, "bulk_modulus_gpa": 115.934, "shear_modulus_gpa": 41.623, "failures": [], "structure_from_the_learned_potential": {"cubic_cell_side_angstrom": 11.023, "positions_angstrom": {"Al": [[6.585, 3.52, 6.78], [6.877, 6.035, 8.675], [3.294, 8.797, 5.257], [8.848, 9.537, 0.768]], "Hf": [[6.954, 9.439, 9.08], [0.928, 4.915, 0.073], [10.789, 10.752, 9.082], [1.509, 9.095, 0.442], [1.017, 5.084, 7.059], [4.166, 3.52, 1.039], [3.423, 0.66, 2.76], [9.241, 2.717, 4.355], [10.702, 7.147, 2.255], [1.736, 3.967, 3.231], [6.205, 1.659, 9.564], [3.984, 3.954, 8.844], [0.456, 1.886, 7.135], [3.122, 6.984, 2.449], [9.045, 9.863, 4.11], [6.831, 7.716, 2.935], [4.436, 6.294, 5.942], [1.181, 0.031, 4.861], [3.468, 2.969, 5.738], [0.023, 8.765, 6.529], [6.387, 4.537, 3.842]], "La": [[6.265, 0.127, 5.501], [3.283, 7.29, 9.309], [3.315, 0.003, 7.988], [4.904, 9.502, 0.738], [10.9, 1.622, 1.398], [9.166, 3.529, 8.922], [6.932, 1.132, 1.871], [8.18, 4.378, 1.016], [8.531, 6.592, 5.765], [9.844, 7.171, 9.791]], "O": [[1.381, 0.915, 8.767], [3.149, 7.147, 4.564], [10.521, 3.457, 10.973], [10.764, 1.604, 5.196], [1.105, 7.065, 10.711], [2.857, 6.03, 7.254], [10.502, 3.688, 6.886], [0.046, 10.802, 6.888], [7.152, 2.449, 8.01], [0.263, 5.208, 9.039], [4.269, 1.901, 8.961], [5.348, 8.56, 9.706], [3.377, 7.733, 0.612], [5.143, 5.824, 8.712], [5.97, 3.399, 2.212], [4.879, 3.968, 6.995], [2.875, 4.767, 10.325], [4.623, 8.314, 6.323], [4.56, 4.606, 4.729], [3.683, 5.083, 2.248], [10.921, 6.695, 6.434], [6.983, 2.951, 5.16], [6.926, 5.829, 2.307], [1.212, 5.705, 2.276], [2.837, 10.316, 1.387], [9.112, 7.659, 3.4], [7.618, 7.621, 8.286], [8.721, 2.451, 2.457], [0.27, 10.718, 0.001], [5.316, 3.589, 10.405], [9.885, 1.413, 8.498], [10.95, 8.771, 8.537], [7.441, 5.016, 7.271], [1.797, 4.34, 5.227], [10.057, 5.853, 0.873], [9.055, 10.663, 2.089], [6.45, 10.952, 10.623], [8.528, 4.682, 4.263], [2.54, 9.474, 9.726], [1.945, 3.269, 1.233], [9.084, 8.91, 6.012], [1.41, 8.205, 2.37], [4.904, 8.019, 2.682], [8.37, 0.697, 4.535], [7.695, 2.374, 10.766], [3.212, 2.533, 3.698], [4.365, 1.543, 1.142], [7.141, 9.251, 4.206], [0.011, 9.479, 4.454], [6.213, 10.875, 7.993], [10.922, 3.347, 3.246], [10.274, 8.49, 0.839], [1.309, 0.775, 3.039], [2.251, 3.397, 7.625], [7.339, 8.683, 1.206], [8.829, 9.75, 9.998], [6.329, 6.461, 4.832], [2.009, 9.249, 6.352], [8.001, 5.478, 9.916], [4.632, 1.432, 6.14], [2.162, 1.295, 6.141], [5.348, 0.214, 3.231], [3.1, 10.274, 4.31]]}}, "structure_relaxed_by_dft": {"cubic_cell_side_angstrom": 11.003, "positions_angstrom": {"Al": [[6.586, 3.502, 6.771], [6.875, 6.047, 8.634], [3.302, 8.761, 5.256], [8.839, 9.519, 0.764]], "Hf": [[6.936, 9.428, 9.05], [0.921, 4.908, 0.076], [10.788, 10.719, 9.061], [1.519, 9.081, 0.46], [0.981, 5.062, 7.031], [4.164, 3.532, 1.012], [3.441, 0.663, 2.75], [9.243, 2.724, 4.341], [10.689, 7.142, 2.27], [1.75, 3.961, 3.223], [6.157, 1.687, 9.552], [3.908, 3.951, 8.781], [0.451, 1.872, 7.121], [3.117, 6.971, 2.494], [9.034, 9.848, 4.096], [6.806, 7.713, 2.96], [4.482, 6.264, 6.053], [1.201, 0.021, 4.844], [3.455, 2.954, 5.718], [0.023, 8.752, 6.512], [6.33, 4.536, 3.842]], "La": [[6.285, 0.147, 5.493], [3.274, 7.271, 9.322], [3.342, 10.973, 7.953], [4.908, 9.459, 0.743], [10.878, 1.62, 1.389], [9.139, 3.512, 8.923], [6.934, 1.136, 1.854], [8.163, 4.398, 1.05], [8.523, 6.58, 5.757], [9.829, 7.16, 9.771]], "O": [[1.394, 0.883, 8.732], [3.171, 7.11, 4.597], [10.496, 3.449, 10.954], [10.764, 1.595, 5.18], [1.107, 7.051, 10.711], [2.828, 5.946, 7.29], [10.448, 3.67, 6.863], [0.023, 10.781, 6.87], [7.132, 2.409, 7.989], [0.24, 5.207, 9.022], [4.221, 1.92, 8.918], [5.366, 8.503, 9.692], [3.364, 7.713, 0.642], [5.133, 5.893, 8.491], [5.956, 3.397, 2.197], [4.879, 3.926, 6.983], [2.877, 4.793, 10.31], [4.587, 8.298, 6.388], [4.518, 4.617, 4.756], [3.697, 5.077, 2.256], [10.891, 6.682, 6.411], [6.953, 2.955, 5.142], [6.876, 5.833, 2.318], [1.228, 5.708, 2.297], [2.849, 10.304, 1.387], [9.085, 7.65, 3.403], [7.638, 7.615, 8.248], [8.725, 2.451, 2.436], [0.274, 10.689, 0.007], [5.289, 3.622, 10.328], [9.878, 1.406, 8.499], [10.953, 8.741, 8.521], [7.455, 4.987, 7.268], [1.762, 4.301, 5.223], [10.062, 5.834, 0.889], [9.063, 10.65, 2.078], [6.434, 10.936, 10.575], [8.498, 4.677, 4.228], [2.55, 9.45, 9.714], [1.951, 3.278, 1.222], [9.071, 8.901, 6.002], [1.412, 8.199, 2.385], [4.886, 8.027, 2.706], [8.372, 0.714, 4.51], [7.642, 2.402, 10.749], [3.231, 2.538, 3.679], [4.366, 1.554, 1.105], [7.134, 9.244, 4.226], [0.009, 9.458, 4.434], [6.139, 10.832, 7.954], [10.911, 3.347, 3.236], [10.252, 8.463, 0.845], [1.333, 0.793, 3.028], [2.206, 3.366, 7.611], [7.327, 8.689, 1.236], [8.81, 9.716, 9.981], [6.305, 6.455, 4.85], [2.003, 9.251, 6.324], [7.96, 5.486, 9.91], [4.617, 1.416, 6.096], [2.163, 1.276, 6.127], [5.359, 0.204, 3.202], [3.122, 10.244, 4.301]]}}, "run_times": ["melt and quench on the learned potential PET-MAD-S 1.6 (with VASP's single points, to correct its pressure), 6 runs (98 to 101 atoms): 5,748 to 10,222 s each on 4 vCPUs (AMD EPYC).", "r²SCAN+rVV10 relaxation in VASP, 6 runs (98 to 101 atoms): 624 to 1,621 s each on 16 vCPUs (AMD EPYC, Intel Xeon).", "r²SCAN response to a field in VASP, 4 runs (101 atoms): 3,114 to 3,673 s each on 16 vCPUs (AMD EPYC).", "r²SCAN+rVV10 force constants in VASP, 4 runs (101 atoms): 984 to 1,281 s each on 16 vCPUs (AMD EPYC).", "r²SCAN+rVV10 elastic constants in VASP, 6 runs (98 to 101 atoms): 1,661 to 3,575 s each on 16 vCPUs (AMD EPYC).", "HSE06 levels in VASP, 4 runs (101 atoms): 334 to 694 s each on 16 vCPUs (AMD EPYC).", "r²SCAN optical spectrum in VASP, 4 runs (101 atoms): 943 to 1,307 s each on 16 vCPUs (AMD EPYC)."]}